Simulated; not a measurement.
{"formula": "BaSc2Te4", "space_group": "Pnma", "property": "point defect", "of": {"defect": "Ba vacancy"}, "method": {"name": "r²SCAN+rVV10 supercell at one k-point, searched from several starting structures in PBEsol, corrected for its size, and set against HSE06's band edges", "program": "VASP 6.6.1, with our DFT code for the band edges and the permittivity, and pydefect 0.10.1 for the correction"}, "notes": ["Charges from +2 to −2 were calculated, in a supercell of 84 atoms whose images lie 12.9 Å apart. There, at one mean-value k-point, away from Γ, VASP relaxed 30 defect structures with PBEsol, and then, with r²SCAN+rVV10, the best at each charge that the defect held. A relaxation stops, often at its first step in the second functional, once it is predicted to gain under 4 meV more in the first or 8 meV in the second, and that gain is counted. One that runs out of steps may have up to 50 meV left. The size correction (after Kumagai and Oba) uses a static permittivity of 16 to 20 by axis.", "At a charge of 0 or above, the vacancy's holes can bond the anions around it in many ways. So further starting structures brought those anions together, or moved one towards the empty site. The most promising new structures, if any, were also relaxed in r²SCAN+rVV10, and count where it finds them clearly lower. A still lower one isn't ruled out.", "Only the nearest neighbours are listed, so longer bonds may be left out.", "The remaining notes are on the crystal's structure and ground state.", "Without spin–orbit coupling, a narrow gap in r²SCAN+rVV10 of a compound of Sb, Te, Hg or Tl can be too wide as well as too narrow.", "With spin–orbit coupling a gap in r²SCAN+rVV10 is usually too narrow, so it needn't be nearer the real one than the gap without."], "caution": "Some of these results are doubtful; see the notes after them.", "values": {"host_band_gap_eV": 1.04, "stable_charges": [0, -1, -2], "transition_levels": [{"charges": "0/-1", "above_valence_band_eV": 0.02, "below_conduction_band_eV": 1.02, "kind": "shallow acceptor"}, {"charges": "-1/-2", "above_valence_band_eV": 0.08, "below_conduction_band_eV": 0.96, "kind": "shallow acceptor"}], "formation_energy_with_fermi_level_at_valence_band_top_eV": {"0": 1.12, "-1": 1.14, "-2": 1.21}, "formation_energy_with_fermi_level_in_mid_gap_eV": 0.18, "growth_for_these_energies": {"favours_the_defect": "most", "chemical_potentials_from_elements_at_0_K_eV": {"Ba": -4.45}, "in_equilibrium_with": ["elemental Te", "solid Sc₂Te₃ from the Materials Project"]}, "opposite_growth": {"chemical_potentials_from_elements_at_0_K_eV": {"Ba": -2.42}, "in_equilibrium_with": ["solid BaTe from the Materials Project", "solid Sc₅Te₆ (structure by analogy)"], "adds_to_formation_energy_eV": 2.03}}, "structure": {"cell": {"a": 13.349, "b": 4.284, "c": 15.595}, "sites": [["Ba", "4c", 0.2374, 0.25, 0.1718], ["Sc", "4c", 0.0561, 0.25, 0.3904], ["Sc", "4c", 0.0804, 0.25, 0.9035], ["Te", "4c", 0.0882, 0.25, 0.5738], ["Te", "4c", 0.297, 0.25, 0.8502], ["Te", "4c", 0.3781, 0.25, 0.5264], ["Te", "4c", 0.4716, 0.25, 0.2845]], "relaxed_in": "r²SCAN+rVV10", "starting_structure": "a calculated one from the Materials Project"}, "ground_state": {"method": "r²SCAN+rVV10", "program": "our DFT code", "energy_above_hull_meV_per_atom": 0, "magnetic_order": "none"}, "notes_on_the_results": {"notes": ["Aligned by the mean electrostatic potential, HSE06's valence-band top lies 0.18 eV below r²SCAN+rVV10's, and its conduction-band bottom 0.20 eV above r²SCAN+rVV10's, whose gap is 0.65 eV with the supercell's settings. These values leave out spin–orbit coupling, which narrows the ground state's gap by 0.22 eV. Unless it is said below, a deep level stays put while those edges move, so its depth changes by that edge's shift.", "The level (0/−1) is shallow: no deeper state of its hole was found by a search that began in PBEsol, and a hydrogen-like model with a calculated band mass of 0.45 free-electron masses binds it by roughly 0.019 eV. The level (−1/−2) is shallow: no deeper state of its hole was found by a search that began in PBEsol, and a hydrogen-like model with a calculated band mass of 0.45 free-electron masses binds it by roughly 0.076 eV.", "At a charge of −2, its 8 nearest Te (at first 3.48 to 3.61 Å away) move by under 0.05 Å on average, and its nearest Sc (at first 4.18 Å away) moves about 0.1 Å inwards.", "At a charge of 0 it or the atoms near it can rearrange, but the best such structure that was found misses being stable by 0.34 eV where it comes nearest: one Te atom nearby moves 1.1 Å towards the site, and then has 1 Te at 2.85 Å and 2 Sc at 3.00 to 3.08 Å.", "With the Fermi level at the valence-band top, the formation energy is 2.18 eV at a charge of +2 and 2.17 eV at +1. By these runs those charges are never stable, and in a larger cell the defect may not keep them.", "With the Fermi level less than 0.43 eV below the conduction-band bottom its energy is below zero, so it would form until it had pushed the Fermi level back.", "The remaining notes are on the crystal's structure and ground state.", "The ground state's band edges weren't searched for again with spin–orbit coupling, so its gap with that may be too wide."], "on_the_method": {"known_error": "This sort of defect wasn't checked systematically, but donors' levels deeper than 0.1 eV were 0.4 eV from measured ones on average, and anion vacancies' 0.6 eV; formation energies were 0.5 eV off for Schottky and Frenkel pairs, nearly all in halides, and a like calculation of neutral oxygen vacancies was 0.8 eV off."}}, "run_times": {"this_property": ["Our DFT code, r²SCAN single point, 2 runs (28 atoms): 23 s (12 k-points) and 91 s (60 k-points) on 4 vCPUs (Intel Xeon).", "Our DFT code, r²SCAN single point with band energies (28 atoms, 24 k-points, bands at 63 k-points): 4 s on one H100 GPU.", "Our DFT code, r²SCAN single point with band energies (28 atoms, 24 k-points, bands at 4 k-points): 67 s on 4 vCPUs (Intel Xeon Platinum 8375C).", "Our DFT code, HSE06 single point with band energies (28 atoms, 10 k-points, bands at 1 k-point): 4.8 min on 32 vCPUs (AMD EPYC).", "Our DFT code, r²SCAN single point with band energies (28 atoms, 24 k-points, bands at 4 k-points): 16 s on 16 vCPUs (AMD EPYC).", "Our DFT code, r²SCAN DFPT Γ-point phonons, permittivity and Born charges with their ground state (28 atoms, 60 k-points, further k-points of its own for the field's response): 9.6 min on 16 vCPUs (AMD EPYC).", "pydefect, finite-size charge corrections, 18 runs: 2 to 4 s each on 4 vCPUs, summing to 40 s.", "Its runs, timed or not, include those on the perfect crystal, and any on an element, but not those behind its hull of competing phases."]}}